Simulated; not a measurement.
{"formula": "CuMo3S4", "space_group": "P-1", "property": "electric field gradients and quadrupole couplings", "method": {"name": "r²SCAN", "program": "dft", "known_error": "In our tests on 74 crystals, 83 quadrupole couplings of various elements lay typically 10% from the measured ones, and within 25% four times in five, though small ones can be far off."}, "notes": ["The gradients are for atoms at rest. Vzz is the tensor's principal value of largest size. A coupling is the size of eQVzz/h, for the isotope's tabulated quadrupole moment Q (Stone, IAEA, INDC(NDS)-0833, 2021). A site's number counts its element's sites in the structure's order."], "caution": "Some of these results are doubtful; see the notes after them.", "structure": {"cell": {"a": 6.455, "b": 6.578, "c": 6.556, "alpha": 97.43, "beta": 96.84, "gamma": 92.54}, "sites": [["Cu", "2i", 0.1586, 0.4062, 0.4399], ["Mo", "2i", 0.2253, 0.0444, 0.9069], ["Mo", "2i", 0.4071, 0.7232, 0.035], ["Mo", "2i", 0.4569, 0.0995, 0.2794], ["S", "2i", 0.1395, 0.885, 0.2141], ["S", "2i", 0.2034, 0.698, 0.6906], ["S", "2i", 0.2716, 0.3779, 0.1192], ["S", "2i", 0.3703, 0.2155, 0.6397]], "relaxed_in": "r²SCAN", "starting_structure": "a calculated one from the Materials Cloud three-dimensional crystals database, as copied in the data set Massive Atomic Diversity"}, "values": {"sites": {"Cu": {"Vzz_1e21_V_per_m2": 1.8, "asymmetry": 0.92, "Vzz_axis": "at 66° to its shortest bond (to S)", "isotope": "63Cu", "quadrupole_coupling_size_MHz": 9.57, "highest_NQR_line_MHz": 5.41}, "Mo1": {"Vzz_1e21_V_per_m2": -2.63, "asymmetry": 0.09, "isotope": "95Mo", "quadrupole_coupling_size_MHz": 1.4, "highest_NQR_line_MHz": 0.419}, "Mo2": {"Vzz_1e21_V_per_m2": -2.61, "asymmetry": 0.96, "isotope": "95Mo", "quadrupole_coupling_size_MHz": 1.39, "highest_NQR_line_MHz": 0.369}, "Mo3": {"Vzz_1e21_V_per_m2": 5.78, "asymmetry": 0.52, "isotope": "95Mo", "quadrupole_coupling_size_MHz": 3.08, "highest_NQR_line_MHz": 0.881}, "S1": {"Vzz_1e21_V_per_m2": -2.87, "asymmetry": 0.71, "isotope": "33S", "quadrupole_coupling_size_MHz": 4.81, "highest_NQR_line_MHz": 2.6}, "S2": {"Vzz_1e21_V_per_m2": 5.15, "asymmetry": 0.57, "isotope": "33S", "quadrupole_coupling_size_MHz": 8.64, "highest_NQR_line_MHz": 4.55}, "S3": {"Vzz_1e21_V_per_m2": -3.79, "asymmetry": 0.37, "isotope": "33S", "quadrupole_coupling_size_MHz": 6.36, "highest_NQR_line_MHz": 3.25}, "S4": {"Vzz_1e21_V_per_m2": -5.1, "asymmetry": 0.87, "isotope": "33S", "quadrupole_coupling_size_MHz": 8.56, "highest_NQR_line_MHz": 4.79}}}, "ground_state": {"method": "r²SCAN", "program": "dft", "energy_above_hull_meV_per_atom": 24, "magnetic_order": "none"}, "notes_on_the_results": {"notes": ["By Löwdin's projections, Cu's d orbitals hold 9.75 electrons, and dxy + dx²−y² − (dxz + dyz)/2 − dz² is −0.01, with z along the axis of Vzz. These counts move charge from anions to cations, so they compare only between sites with like neighbours, and to about 0.03 electron. A positive imbalance makes Vzz more positive, but uneven p orbitals, which aren't counted, often outweigh it.", "At Mo1, Mo2, Mo3, S1, S2, S3 and S4, a coarser mesh of k-points may change the gradient by up to a quarter, or by 0.04 × 10²¹ V/m² where it is small.", "Where the asymmetry is near 1, Vzz's sign and axis say little."]}, "run_times": {"this_property": ["r²SCAN single point with electric field gradients, 2 runs (16 atoms): 20 s (360 k-points) and 39 s (770 k-points) on 16 vCPUs (AMD EPYC).", "r²SCAN single point (16 atoms, 360 k-points): 34 s on 16 vCPUs (AMD EPYC).", "Together these used 25 vCPU-minutes."]}}